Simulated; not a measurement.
{"formula": "Ca2Bi2O5", "space_group": "P2_1/c", "property": "spin–orbit splittings at the band edges", "method": {"name": "r²SCAN with spin–orbit coupling", "program": "dft", "known_error": "In our tests on 11 semiconductors with no atom heavier than tellurium, r²SCAN's split-off energies were typically 5% under the measured ones (in Carrier and Wei, arXiv:cond-mat/0403409), while its gaps are usually too narrow, and its spin splittings have had only one test against measurement (Sakano et al., arXiv:1205.3005)."}, "notes": ["The bands, and so the gap, were made self-consistent with spin–orbit coupling, with no atom moved.", "The crystal has an inversion, which with time reversal keeps every level twofold, so no band's spins are split.", "The remaining notes are on the crystal's structure and ground state.", "With spin–orbit coupling a gap in r²SCAN is usually too narrow, so it needn't be nearer the real one than the gap without."], "values": {"r²SCAN_gap_without_the_coupling_eV": 2.35, "r²SCAN_gap_with_the_coupling_eV": 2.2, "valence_top_at": "Γ", "conduction_bottom_at": "Γ", "valence_spin_splitting_meV": 0, "valence_spin_splitting_coefficient_α_eV_Å": 0, "conduction_spin_splitting_meV": 0, "conduction_spin_splitting_coefficient_α_eV_Å": 0}, "structure": {"cell": {"a": 7.034, "b": 6.665, "c": 6.243, "beta": 104.15}, "sites": [["Ca", "4e", 0.3892, 0.0811, 0.2093], ["Bi", "4e", 0.1235, 0.6187, 0.2297], ["O", "2a", 0, 0, 0], ["O", "4e", 0.3104, 0.6779, 0.9396], ["O", "4e", 0.3339, 0.1041, 0.8197]], "relaxed_in": "r²SCAN", "starting_structure": "a guess, made by putting other elements into another crystal's structure, and relaxing or resizing it with learned potentials"}, "ground_state": {"method": "r²SCAN", "program": "dft", "energy_above_hull_meV_per_atom": 51, "magnetic_order": "none"}, "notes_on_the_results": {"notes": ["Without the coupling, neither edge is a threefold level that lies clear of the other bands, so no split-off energy is given.", "The remaining notes are on the crystal's structure and ground state.", "Another structure of this formula, one from the Materials Project in space group P-1, lies 44 meV per atom below the crystal.", "Without spin–orbit coupling, a wide gap in r²SCAN of an oxide of Bi is typically within about 10% of the measured edge of absorption."]}, "run_times": {"this_property": ["r²SCAN+SOC single point with band energies (18 atoms, 36 k-points, with a search for the band edges over many further k-points): 16 s on 16 vCPUs (AMD EPYC)."]}}